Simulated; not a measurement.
{"formula": "Cu2HgSnSeS3", "space_group": "Cm", "property": "point defect", "of": {"defect": "N on Se's site"}, "method": {"name": "r²SCAN supercell at one k-point, searched from several starting structures in PBEsol, corrected for its size, and set against HSE06's band edges", "program": "VASP 6.6.1, with our DFT code for the band edges and the permittivity, and pydefect 0.10.1 for the correction", "known_error": "Twenty-four acceptors' levels were 0.26 eV from measured ones on average, and mostly too deep; formation energies were 0.5 eV off for Schottky and Frenkel pairs, nearly all in halides, and a like calculation of neutral oxygen vacancies was 0.8 eV off; those tests had no host whose gap r²SCAN closes."}, "notes": ["Charges from +1 to −1 were calculated, in a supercell of 48 atoms whose images lie 10.5 Å apart. There, at one mean-value k-point, away from Γ, VASP relaxed eight defect structures with PBEsol, and then, with r²SCAN, the best at each charge that the defect held. A relaxation stops, often at its first step in the second functional, once it is predicted to gain under 4 meV more in the first or 8 meV in the second, and that gain is counted. One that runs out of steps may have up to 50 meV left. The size correction (after Kumagai and Oba) uses a static permittivity of 14.2 to 17.0 by axis, from our DFT code's perturbation theory with r²SCAN. That functional gives this crystal next to no gap, so the permittivity is a rough one, from a coarse k-mesh that avoids the points of high symmetry.", "N₂ is taken as no richer than at 1000 K and 1 bar, and all else is at 0 K.", "The remaining notes are on the crystal's structure and ground state.", "r²SCAN puts Cu's and Ag's filled d levels too high, so such a compound's gap is typically 0.6 to 1.1 eV too narrow, and can close."], "caution": "Some of these results are doubtful; see the notes after them.", "values": {"host_band_gap_eV": 0.62, "stable_charges": [0, -1], "transition_levels": [{"charges": "0/-1", "above_valence_band_eV": 0.05, "below_conduction_band_eV": 0.57, "kind": "shallow acceptor"}], "formation_energy_with_fermi_level_at_valence_band_top_eV": {"0": 3.5, "-1": 3.55}, "formation_energy_with_fermi_level_in_mid_gap_eV": 3.24, "growth_for_these_energies": {"favours_the_defect": "most", "chemical_potentials_from_elements_at_0_K_eV": {"N": -1.03, "Se": -0.52}, "in_equilibrium_with": ["the phases into which the crystal would decompose, in its place", "elemental Hg", "N₂ gas at 1000 K and 1 bar", "solid HgSe from the Materials Project"]}}, "structure": {"cell": {"a": 7.993, "b": 7.996, "c": 6.811, "beta": 125.59}, "sites": [["Cu", "4b", 0, 0.2354, 0], ["Hg", "2a", 0.4927, 0, 0.4815], ["Sn", "2a", 0.9855, 0, 0.4834], ["Se", "2a", 0.3779, 0, 0.7762], ["S", "2a", 0.8892, 0, 0.7654], ["S", "4b", 0.351, 0.2607, 0.2053]], "relaxed_in": "r²SCAN", "starting_structure": "a calculated one from the Open Quantum Materials Database"}, "ground_state": {"method": "r²SCAN", "program": "our DFT code", "energy_above_hull_meV_per_atom": 26, "magnetic_order": "none"}, "notes_on_the_results": {"notes": ["Aligned by the mean electrostatic potential, HSE06's valence-band top lies 0.58 eV below r²SCAN's, and its conduction-band bottom level with r²SCAN's, whose gap is 0.04 eV with the supercell's settings. Since its bands meet or nearly do, r²SCAN's edges needn't be the same states as HSE06's, so whatever rests on them is rough. Spin–orbit coupling is left out, and may narrow that gap by up to a few tenths of an eV. Unless it is said below, a deep level stays put while those edges move, so its depth changes by that edge's shift.", "The level (0/−1) is shallow: no deeper state of its hole was found by a search that began in PBEsol, and a hydrogen-like model with a calculated band mass of 0.96 free-electron masses binds it by roughly 0.051 eV.", "At a charge of −1, it has 2 Cu at 1.99 Å, 1 Sn at 2.07 Å and 1 Hg at 2.22 Å, where Se had 2 Cu at 2.45 Å, 1 Sn at 2.56 Å and 1 Hg at 2.65 Å.", "These energies put the crystal 26 meV per atom above its competing phases of other formulas, which is within the functional's error, so it is taken as level with them, which narrows the chemical potentials' range or fixes them.", "With so narrow a gap in r²SCAN the bands are far from parabolic, so the band mass is rough, and so is a shallow level's depth. Only the nearest neighbours are listed, so longer bonds may be left out."]}, "run_times": {"this_property": ["Our DFT code, r²SCAN single point (8 atoms, 60 k-points): 6 s on 4 vCPUs (AMD EPYC).", "Our DFT code, HSE06 single point with band energies, 2 runs (8 atoms, 80 k-points): 1.7 min (bands at 5 k-points) and 2.6 min (bands at 2 k-points) on 16 vCPUs (Intel Xeon).", "Our DFT code, HSE06 single point (8 atoms, 80 k-points): 80 s on 16 vCPUs (Intel Xeon).", "Our DFT code, r²SCAN single point with band energies (8 atoms, 5×5×5 k-mesh, bands at 4 k-points): 12 s on 4 vCPUs (AMD EPYC).", "Our DFT code, r²SCAN DFPT permittivity and Born charges with their ground state (8 atoms, 48 k-points): 3.1 min on 16 vCPUs (Intel Xeon).", "Our DFT code, r²SCAN DFPT Γ-point phonons with their ground state (8 atoms, 48 k-points): 11 min on 16 vCPUs (Intel Xeon).", "pydefect, finite-size charge corrections, 7 runs: 2 s each on 4 vCPUs (AMD EPYC), summing to 14 s.", "Its runs, timed or not, include those on the perfect crystal, and any on an element, but not those behind its hull of competing phases."]}}